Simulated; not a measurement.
{"formula": "AmGeO", "space_group": "R-3m", "property": "magnetic ground state among collinear orders", "method": {"name": "r²SCAN", "program": "dft", "known_error": "On compounds of Ce, Yb and the actinides in our tests, it told rightly whether a magnet has a net moment or is an antiferromagnet in 29 of 41, and gave moments to 30 of 43 that have no magnetic order."}, "notes": ["The moments are spins alone, and a site's is that within a sphere whose radius is about 0.4 of its atom's shortest bond.", "The values with spin–orbit coupling rest on a further run, with no atom moved and the spins started along c. All the others leave it out.", "Nearly all the compounds of Am from which the hull is built are copies of like elements' compounds, so a missing competing phase is likelier than usual.", "A partly filled 5f shell has several states in r²SCAN, and a calculation can end in one that is up to 0.1 eV per atom above the lowest, with another gap and another ranking of the magnetic orders. In our tests against measurement, r²SCAN bound trivalent americium too weakly, by about 0.8 eV for each Am atom, and tetravalent by 0.4. So it can make americium divalent where it really isn't.", "The moments on americium are the spins alone, without the orbital moment. In trivalent americium, the usual kind, the orbital moment cancels the spin, so americium may really have no moment.", "The fillings of the 5f orbitals in these states weren't compared, so some of the difference between them may not be a coupling of the spins.", "r²SCAN puts the filled 5f levels of americium too high and the empty ones too low, so the real gap may be much wider than r²SCAN's.", "The ground state's two gaps alone don't show whether spin–orbit coupling has inverted the bands.", "With spin–orbit coupling a gap in r²SCAN is usually too narrow, unless the bands are inverted, so it needn't be nearer the real one than the gap without."], "caution": "Some of these results are doubtful; see the notes after them.", "structure": {"cell": {"a": 3.932, "c": 25.279}, "sites": [["Am", "6c", 0, 0, 0.1086], ["Ge", "6c", 0, 0, 0.3522], ["O", "6c", 0, 0, 0.2017]], "relaxed_in": "r²SCAN", "starting_structure": "a guess, made by putting other elements into another crystal's structure, with its cell estimated from like compounds, by learned potentials and a fit to DFT's volumes"}, "values": {"magnetic_order": "antiferromagnetic", "kind_of_order_is_decided_in_this_method": true, "net_moment_μB_per_formula_unit": 0.0, "site_moments_μB": {"Am": [5.57, -5.57], "O": [0.05, -0.05]}, "with_spin_orbit": {"sizes_of_spin_moments_μB": {"Am": 5.35}}, "without_it_on_the_same_k_points": {"sizes_of_spin_moments_μB": {"Am": 5.57}}, "list_of_orders": [{"order": "the ground state's order (spins opposed in all of the Am–Am pairs at 3.70 Å and all at 5.53 Å)", "energy_meV_per_magnetic_atom": -38}, {"order": "spins opposed in none of the Am–Am pairs at 3.70 Å and all at 5.53 Å", "energy_meV_per_magnetic_atom": -30}, {"order": "parallel spins", "energy_meV_per_magnetic_atom": 0}, {"order": "spins opposed in all of the Am–Am pairs at 3.70 Å and none at 5.53 Å", "energy_meV_per_magnetic_atom": 2.8}]}, "ground_state": {"method": "r²SCAN", "program": "dft", "energy_above_hull_meV_per_atom": 0}, "notes_on_the_results": {"notes": ["By their coarse meshes of k-points, the list's energies can be several meV off.", "Spins are opposed in all of the Am–Am pairs at 3.71 Å and in none at 3.93 Å. The spins form alternating (001) layers, 2.9 to 5.5 Å apart.", "This is the lowest state found from eight collinear starts. The list's distances and energies, per Am, are from rougher runs with fewer k-points, on the structure relaxed from parallel spins. With the two compared states relaxed and with the full k-points, this state lies 42 meV per Am below parallel spins. The list leaves out further states, from +6.5 up."]}}